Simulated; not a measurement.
{"material": "amorphous SiO₂/largely crystalline HfO₂ with an oxide layer of 75% V and 25% Mg", "family": "dipole layers between amorphous silica and largely crystalline hafnia", "design": {"dopant": "Mg", "codopant": "V", "share": 75}, "added_cations_1e14_per_cm2": {"Mg": 1.81, "V": 5.44}, "method": "Learned potentials made this structure. NEP89 quenched the two films, and PET-MAD relaxed them, and then, with every mass set to 25 u, melted the middle of the stack at 5000 K, held it at 3200 K for 4.5 ps, cooled it to 1400 K in 9 ps and then to 100 K, and relaxed it. r²SCAN at 500 eV (PAW, Γ point, dipole correction) then relaxed it for up to 12 steps, towards 0.12 eV/Å. Atoms tagged 0 stayed where the potentials put them, and those tagged 2 moved as one body. The undoped stacks' and crystalline oxides' values were calculated beforehand in the DFT code, with the same PAW files. A threshold shift is the vacuum step of a blank, which is the same stack with a layer of HfO₂, less this stack's.", "check_against_measurements": "This method missed its check: for six elements, differences between mean shifts were 0.32 V off, where 0.25 was allowed and predicting no change gives 0.44. That supports a large change's direction, and not its size. The other quantities are unchecked. No measured shift was compared for V.", "limits": "There is no silicon channel, gate metal or fixed charge, and the layer was put at the interface by hand. The potentials have no explicit long-range electrostatics. PET-MAD's energies favour large dipoles more than r²SCAN's do, so it probably exaggerates differences between layers. The slab's free faces can set its gap. The melt's height is fixed by an assumed volume for each oxide, which the added thickness mostly repeats.", "note": "This is one small glass. Its step scatters from glass to glass by 0.6 to 1.2 V, depending on the layer, so only the mean of many is a prediction. A state's shares are as the DFT code divides it among the atoms, and another division would give other shares.", "zero_of_the_shifts": "The blank only adds HfO₂ to HfO₂, which should shift nothing, yet its vacuum step lies 0.26 ± 0.05 V from that of the stack with no layer, for an unknown cause. So the zero of these shifts is unsure by about that much, and those from the blank were mostly more negative than the measured ones. This layer's mean shift is negative from the blank and positive from the stack with no layer, so the calculation doesn't show which way it moves a threshold.", "threshold_shift_of_all_cells_V": {"mean": -0.154, "standard_error": 0.07, "cells": 122, "mean_from_the_stack_with_no_layer": 0.121}, "r2SCAN": {"vacuum_step_hafnia_less_silica_eV": -0.54, "slab_gap_eV": 1.57, "highest_filled_state_shares": {"Si": 0.0, "O": 0.95, "Hf": 0.05, "V": 0.0, "Mg": 0.0}, "lowest_empty_state_shares": {"Si": 0.01, "O": 0.24, "Hf": 0.01, "V": 0.75, "Mg": 0.0}, "threshold_shift_V": -1.301, "largest_force_left_eV_per_angstrom": 0.099, "dopants": {"Mg": {"effective_coordination_number": 3.87, "oxygen_bond_angstrom": 1.99, "share_of_its_oxygens_on_Si": 0.5, "share_of_its_oxygens_on_Hf": 0.17}, "V": {"effective_coordination_number": 3.87, "oxygen_bond_angstrom": 1.724, "share_of_its_oxygens_on_Si": 0.09, "share_of_its_oxygens_on_Hf": 0.68}}, "Si_O_Si_bridges": 46, "oxygens_on_one_Si": 4, "O_O_bonds": 0}, "structure_from_the_learned_potentials": {"cell_angstrom": [10.5, 10.5, 30.0], "elements": "Si O O O O Si Si O O O Si O Si O O Si Si O Si Si O O O O O O O Si O O Si O O O O O O O Si O Si Si O O Si O Si O O O O Si O O O O Si O O O Si O O Si O O Si O O Si Si Si O O O O Hf O O Hf Hf O O O O O Hf O O O O O Hf O O O Hf O O O O O O Hf O O Hf Hf Hf O O O O O Hf O O Hf Hf Hf O O Hf O O Hf O O O O Hf Hf O O Hf O Hf O Hf Hf O Hf Hf O V O O Mg V O O O O O O O O O Mg O O V O O V V O O V", "tags": "1111101001001000110101010100110100111100100110101001001000011110010110111121112112111211121211222122111121221212211111122222212121221122221222221111111111111111111111111", "positions_angstrom": [[9.532, 3.841, 12.557], [7.257, 7.392, 12.06], [2.882, 8.649, 11.245], [8.654, 8.7, 10.08], [5.592, 7.588, 18.75], [1.683, 9.349, 6.092], [9.087, 7.149, 9.662], [3.358, 4.165, 8.688], [4.925, 0.256, 5.85], [9.36, 6.384, 11.042], [9.61, 0.079, 6.276], [5.833, 0.377, 8.316], [3.28, 1.904, 11.56], [0.012, 7.313, 8.968], [5.95, 8.423, 5.52], [5.747, 9.278, 8.586], [8.495, 2.306, 10.185], [2.777, 3.364, 12.047], [7.364, 8.308, 6.364], [6.313, 1.35, 11.693], [2.105, 6.207, 7.935], [0.51, 4.449, 12.726], [8.967, 1.576, 6.098], [6.904, 1.292, 13.2], [4.511, 8.769, 7.641], [5.627, 8.638, 10.124], [7.072, 8.589, 7.948], [4.584, 9.181, 6.047], [9.259, 0.89, 10.528], [2.313, 0.689, 12.038], [1.116, 0.447, 8.397], [4.774, 1.571, 12.036], [8.209, 4.13, 6.788], [3.106, 8.949, 5.369], [9.539, 7.469, 13.45], [2.48, 6.097, 12.368], [7.012, 2.548, 10.867], [6.925, 0.053, 10.898], [8.014, 2.541, 7.02], [8.266, 6.064, 8.689], [8.607, 6.581, 12.454], [0.682, 6.831, 7.564], [0.907, 7.991, 6.485], [0.608, 9.119, 12.124], [5.917, 8.245, 11.717], [1.533, 2.036, 8.382], [8.481, 10.043, 10.971], [8.243, 2.182, 8.592], [1.536, 4.939, 10.287], [2.145, 10.183, 7.404], [6.48, 2.259, 6.613], [1.784, 9.827, 11.306], [10.131, 0.107, 7.834], [10.202, 5.732, 6.908], [8.451, 5.04, 12.985], [7.892, 6.78, 6.195], [8.597, 5.654, 7.139], [3.987, 2.076, 7.422], [8.492, 9.428, 5.957], [8.455, 8.573, 19.244], [1.83, 4.692, 11.869], [3.659, 6.475, 10.038], [9.379, 3.422, 10.967], [5.31, 1.259, 7.054], [0.48, 10.253, 5.398], [3.486, 1.846, 9.971], [3.064, 2.584, 8.62], [1.286, 10.267, 9.845], [4.787, 7.225, 12.226], [2.675, 5.5, 9.255], [3.375, 7.131, 11.5], [10.007, 9.03, 13.303], [3.666, 7.855, 20.651], [0.025, 5.101, 17.134], [1.884, 9.276, 22.817], [2.629, 5.94, 18.671], [5.345, 1.109, 20.508], [7.121, 9.13, 17.255], [8.882, 9.276, 22.816], [6.853, 0.681, 17.227], [1.948, 7.004, 20.526], [3.634, 8.949, 24.63], [6.046, 3.763, 14.971], [0.272, 6.892, 18.943], [0.112, 0.677, 20.839], [1.88, 1.303, 22.616], [0.124, 4.546, 19.204], [6.876, 2.49, 20.316], [2.466, 0.323, 15.977], [5.383, 4.024, 22.816], [8.22, 6.685, 16.567], [8.884, 4.027, 22.819], [5.17, 6.512, 20.552], [8.337, 0.953, 18.418], [3.633, 1.256, 24.57], [0.132, 6.509, 24.58], [3.635, 10.388, 23.099], [9.239, 3.233, 19.68], [7.133, 6.507, 24.575], [1.884, 4.027, 22.814], [0.312, 8.132, 21.054], [7.21, 10.495, 20.937], [3.566, 0.162, 21.006], [1.777, 8.92, 16.205], [0.136, 3.698, 24.629], [8.746, 5.747, 19.02], [5.383, 7.803, 24.206], [0.132, 10.39, 23.1], [7.33, 4.263, 19.443], [7.132, 3.698, 24.631], [1.654, 0.75, 18.55], [0.132, 8.951, 24.629], [8.881, 1.304, 22.619], [2.677, 8.542, 17.887], [3.492, 4.098, 18.926], [5.765, 10.374, 18.918], [0.166, 5.47, 20.977], [8.749, 1.316, 20.33], [9.202, 7.149, 20.602], [8.882, 7.804, 24.206], [8.884, 6.555, 22.622], [3.634, 6.507, 24.578], [5.382, 2.552, 24.205], [5.381, 1.302, 22.619], [0.133, 1.257, 24.572], [2.011, 1.379, 20.427], [7.131, 8.949, 24.63], [3.49, 5.288, 20.982], [5.381, 6.55, 22.622], [7.542, 8.783, 14.685], [8.883, 2.552, 24.205], [1.882, 7.804, 24.21], [5.565, 7.246, 16.029], [7.148, 5.461, 21.027], [0.133, 5.142, 23.107], [5.384, 9.274, 22.814], [3.634, 5.141, 23.104], [7.134, 1.256, 24.576], [3.86, 7.043, 17.303], [7.134, 5.139, 23.104], [1.882, 6.555, 22.625], [1.883, 2.552, 24.202], [7.134, 10.39, 23.102], [3.633, 3.698, 24.63], [6.781, 8.843, 19.46], [7.19, 4.288, 17.35], [0.04, 9.794, 14.607], [7.513, 2.7, 14.374], [9.873, 6.61, 17.437], [0.08, 7.85, 16.531], [0.327, 1.933, 16.398], [4.392, 4.934, 16.999], [1.608, 3.344, 19.746], [5.37, 4.818, 19.325], [5.517, 10.432, 15.364], [2.917, 7.503, 15.6], [9.3, 2.665, 13.635], [6.766, 7.979, 20.906], [9.841, 1.148, 14.929], [3.942, 2.407, 19.959], [2.755, 2.95, 17.331], [1.832, 1.547, 17.031], [5.56, 2.257, 17.253], [5.803, 9.458, 12.838], [5.735, 3.864, 16.599], [7.093, 7.872, 16.129], [7.869, 0.954, 15.442], [8.753, 9.821, 12.569], [6.629, 10.234, 14.211]]}, "structure_after_r2SCAN": {"cell_angstrom": [10.5, 10.5, 30.0], "elements": "Si O O O O Si Si O O O Si O Si O O Si Si O Si Si O O O O O O O Si O O Si O O O O O O O Si O Si Si O O Si O Si O O O O Si O O O O Si O O O Si O O Si O O Si O O Si Si Si O O O O Hf O O Hf Hf O O O O O Hf O O O O O Hf O O O Hf O O O O O O Hf O O Hf Hf Hf O O O O O Hf O O Hf Hf Hf O O Hf O O Hf O O O O Hf Hf O O Hf O Hf O Hf Hf O Hf Hf O V O O Mg V O O O O O O O O O Mg O O V O O V V O O V", "tags": "1111101001001000110101010100110100111100100110101001001000011110010110111121112112111211121211222122111121221212211111122222212121221122221222221111111111111111111111111", "positions_angstrom": [[9.465, 3.809, 12.6], [7.217, 7.37, 12.033], [2.827, 8.634, 11.279], [8.635, 8.689, 10.078], [5.178, 7.617, 18.87], [1.683, 9.349, 6.092], [9.084, 7.146, 9.663], [3.358, 4.165, 8.688], [4.925, 0.256, 5.85], [9.355, 6.387, 11.045], [9.61, 0.079, 6.276], [5.833, 0.377, 8.316], [3.257, 1.907, 11.561], [0.012, 7.313, 8.968], [5.95, 8.423, 5.52], [5.747, 9.278, 8.586], [8.458, 2.283, 10.196], [2.743, 3.364, 12.034], [7.364, 8.308, 6.364], [6.279, 1.324, 11.713], [2.105, 6.207, 7.935], [0.459, 4.402, 12.727], [8.967, 1.576, 6.098], [6.859, 1.266, 13.22], [4.511, 8.769, 7.641], [5.602, 8.627, 10.114], [7.072, 8.589, 7.948], [4.584, 9.181, 6.047], [9.217, 0.864, 10.533], [2.29, 0.69, 12.032], [1.116, 0.447, 8.397], [4.743, 1.578, 12.055], [8.209, 4.13, 6.788], [3.106, 8.949, 5.369], [9.487, 7.454, 13.445], [2.422, 6.084, 12.374], [6.971, 2.514, 10.866], [6.88, 0.034, 10.897], [8.014, 2.541, 7.02], [8.266, 6.064, 8.689], [8.566, 6.567, 12.44], [0.682, 6.831, 7.564], [0.907, 7.991, 6.485], [0.555, 9.164, 12.155], [5.875, 8.232, 11.715], [1.533, 2.036, 8.382], [8.43, 10.023, 10.974], [8.243, 2.182, 8.592], [1.518, 4.934, 10.275], [2.145, 10.183, 7.404], [6.48, 2.259, 6.613], [1.744, 9.828, 11.319], [10.131, 0.107, 7.834], [10.202, 5.732, 6.908], [8.402, 5.034, 12.969], [7.892, 6.78, 6.195], [8.597, 5.654, 7.139], [3.987, 2.076, 7.422], [8.492, 9.428, 5.957], [7.992, 8.558, 19.384], [1.776, 4.678, 11.867], [3.634, 6.475, 10.059], [9.336, 3.381, 11.006], [5.31, 1.259, 7.054], [0.48, 10.253, 5.398], [3.484, 1.848, 9.972], [3.064, 2.584, 8.62], [1.272, 10.257, 9.843], [4.753, 7.204, 12.232], [2.675, 5.5, 9.255], [3.333, 7.118, 11.525], [9.924, 9.016, 13.301], [3.206, 7.918, 20.789], [-0.333, 5.048, 17.314], [1.407, 9.332, 22.974], [2.33, 5.994, 18.763], [4.892, 1.13, 20.641], [6.762, 9.132, 17.328], [8.406, 9.332, 22.973], [6.534, 0.672, 17.327], [1.526, 7.012, 20.678], [3.157, 9.006, 24.787], [5.921, 3.809, 15.034], [-0.094, 6.912, 19.072], [-0.34, 0.736, 20.975], [1.403, 1.36, 22.773], [-0.353, 4.527, 19.382], [6.407, 2.526, 20.465], [2.142, 0.33, 16.102], [4.906, 4.081, 22.973], [7.928, 6.703, 16.717], [8.407, 4.084, 22.976], [4.695, 6.558, 20.698], [7.945, 0.982, 18.564], [3.156, 1.313, 24.727], [-0.345, 6.566, 24.738], [3.158, 10.445, 23.256], [8.772, 3.245, 19.886], [6.657, 6.564, 24.732], [1.408, 4.084, 22.971], [-0.142, 8.145, 21.182], [6.746, 10.532, 21.081], [3.11, 0.225, 21.155], [1.504, 8.88, 16.193], [-0.341, 3.754, 24.786], [8.346, 5.76, 19.177], [4.906, 7.86, 24.363], [-0.345, 10.447, 23.257], [6.872, 4.305, 19.624], [6.655, 3.754, 24.788], [1.32, 0.746, 18.704], [-0.344, 9.008, 24.786], [8.404, 1.36, 22.776], [2.4, 8.557, 17.876], [3.08, 4.103, 18.975], [5.379, 10.418, 19.004], [-0.292, 5.492, 21.13], [8.286, 1.342, 20.503], [8.764, 7.155, 20.758], [8.406, 7.86, 24.364], [8.408, 6.612, 22.779], [3.158, 6.564, 24.735], [4.906, 2.609, 24.362], [4.904, 1.359, 22.776], [-0.344, 1.314, 24.729], [1.569, 1.433, 20.574], [6.654, 9.006, 24.787], [3.019, 5.36, 21.139], [4.904, 6.607, 22.779], [7.35, 8.741, 14.757], [8.406, 2.609, 24.362], [1.405, 7.861, 24.367], [5.306, 7.19, 16.114], [6.682, 5.525, 21.177], [-0.343, 5.199, 23.264], [4.907, 9.331, 22.971], [3.157, 5.198, 23.262], [6.657, 1.313, 24.734], [3.555, 7.025, 17.362], [6.657, 5.196, 23.261], [1.405, 6.612, 22.782], [1.406, 2.609, 24.359], [6.658, 10.447, 23.26], [3.156, 3.755, 24.787], [6.33, 8.863, 19.599], [6.819, 4.276, 17.534], [-0.111, 9.755, 14.646], [7.36, 2.677, 14.454], [9.581, 6.6, 17.563], [-0.146, 7.749, 16.599], [-0.043, 1.873, 16.555], [4.074, 4.88, 17.054], [1.19, 3.379, 19.848], [4.923, 4.868, 19.461], [5.277, 10.416, 15.301], [2.67, 7.476, 15.614], [9.18, 2.658, 13.695], [6.258, 8.054, 21.07], [9.625, 1.086, 15.006], [3.528, 2.441, 20.048], [2.387, 2.938, 17.408], [1.479, 1.514, 17.169], [5.232, 2.226, 17.206], [5.737, 9.449, 12.816], [5.449, 3.859, 16.638], [6.809, 7.868, 16.212], [7.639, 0.912, 15.529], [8.674, 9.79, 12.573], [6.484, 10.214, 14.258]]}, "run_times": ["melt and quench of 2 cells with the learned potential PET-MAD, 64 runs (169 atoms): 4,422 to 5,879 s each on 4 vCPUs (AMD EPYC).", "r²SCAN relaxation, 128 runs (169 atoms): 109 to 1,428 s each on 16 vCPUs (AMD EPYC, Intel Xeon).", "HSE06 single point, 4 runs (169 atoms): 686 to 1,022 s each on 16 vCPUs (AMD EPYC)."]}